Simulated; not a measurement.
{"formula": "NiRh2Ir8", "space_group": "C2/m", "property": "plasma frequency and Fermi velocity", "method": {"name": "r²SCAN", "program": "The DFT code and BoltzTraP2 26.3.1", "known_error": "In our tests on 28 metals, its plasma frequencies missed the measured ones by 13% in the median and were mostly too high, most of all in the magnets Fe and FeSn, at 1.7 and 2.6 times the measured."}, "notes": ["These are the figures of the magnetic order that is given, and can change much with that order."], "caution": "Some of these results are doubtful; see the notes after them.", "structure": {"cell": {"a": 13.743, "b": 3.805, "c": 6.03, "beta": 105.24}, "sites": [["Ni", "2a", 0, 0, 0], ["Rh", "4i", 0.2707, 0, 0.3599], ["Ir", "4i", 0.0901, 0, 0.4575], ["Ir", "4i", 0.1806, 0, 0.9055], ["Ir", "4i", 0.3647, 0, 0.82], ["Ir", "4i", 0.4556, 0, 0.2697]], "relaxed_in": "r²SCAN", "starting_structure": "a calculated one from the Alexandria database"}, "values": {"plasma_frequency_eV": null, "rms_fermi_velocity_1e5_m_per_s": null, "resistivity_times_mean_free_path_1e-16_ohm_m2": null}, "ground_state": {"method": "r²SCAN", "program": "dft", "energy_above_hull_meV_per_atom": 20, "magnetic_order": "antiferromagnetic", "kind_of_order_is_decided_in_this_method": false}, "notes_on_the_results": {"notes": ["The sums over the Fermi surface are at 300 K, without spin–orbit coupling. The plasma frequency is Drude's, unscreened. All electrons are taken to have one mean free path λ, which isn't calculated. Correlations that make electrons heavier are left out. The figures below failed a check, so they are only a guide, and aren't given as values.", "The plasma frequency is 5.05 eV along b, 4.67 at 24° from [101] and 4.02 at 20° from [10−1], with a root mean square of 4.60. The root-mean-square velocity is 3.37 × 10⁵ m/s. On their own k-mesh, these sums have 0.99 states per eV and atom at the Fermi level.", "The resistivity times λ is 7.18 × 10⁻¹⁶ Ω m² along b, 8.59 at 25° from [101] and 10.8 at 19° from [10−1], with a harmonic mean of 8.61.", "These figures aren't quite converged: between the two densest k-meshes that were used, the lowest, the middle and the highest plasma frequency differ by 0.17, 0.16 and 0.23 eV, and their root mean square by 4%.", "These figures fail our check of the slopes at some points, where the interpolated ones are about 7% too shallow.", "The remaining notes are on the crystal's structure and ground state.", "The magnetic order is undecided, since the lowest states are too close to rank with confidence. Only some starts reach its moments, and DFT often gives such a metal moments that the real one lacks, so this one's may not be real.", "Spin–orbit coupling takes the ground state's largest spin moment from 0.38 to 0.10 μB."]}, "run_times": {"this_property": ["r²SCAN single point with band energies, 78 runs (22 atoms, 300 k-points, spin-polarised): from 59 s (bands at 69 k-points) to 7.4 min (bands at 258 k-points) on 16 vCPUs, summing to 3.1 h.", "BoltzTraP2, band interpolation and Boltzmann transport, 4 runs (22 atoms, 38 bands): from 7 s (69 irreducible k-points) to 20 s (1,416 irreducible k-points) on 4 vCPUs (AMD EPYC), summing to 44 s.", "BoltzTraP2, band interpolation and Boltzmann transport, 2 runs (22 atoms, 38 bands): 79 s (3,737 irreducible k-points) and 6.4 min (11,111 irreducible k-points) on 32 vCPUs.", "Together these used 54 vCPU-hours."]}}